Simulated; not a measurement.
{"formula": "K6CoS4", "space_group": "P6_3mc", "property": "surface energy and band edges", "of": {"face": "(1 0 -1 0)", "termination": "K, with 2 K at 0.76 Å beneath it as cut"}, "method": {"name": "r²SCAN+rVV10 on a slab, with HSE06 for the band edges that are marked so", "program": "dft", "known_error": "Magnets with a gap are untested, and on ten faces of other crystals ionisation energies were on average 0.8 eV too low in r²SCAN and 0.4 eV off in HSE06, and up to 1.7 and 1.1 too low."}, "notes": ["The slab was started in the crystal's magnetic order, and no other was tried at the face.", "The band edges are the crystal's own, and leave out the face's states in the gap.", "The moments are sizes, for each element's outermost atoms, however deep those lie. Each is within a sphere whose radius is about 0.4 of its atom's shortest bond, so a change in that bond at the face changes the value by that alone.", "The cut breaks 13.6 K–S (3.11 to 3.60 Å) bonds per nm², for the two new faces together.", "The slab's atoms weren't shaken in DFT, so any distortion that orders the orbitals at the face may have been missed. In our tests with a U on six faces whose ions have a choice of orbitals, shaking lowered two surface energies, by 12 and 23%.", "The slab is bare and stoichiometric. A learned potential (PET-OMat) chose its cut and starting positions, from which r²SCAN+rVV10 relaxed it, with its middle held. A reconstruction may have been missed.", "The remaining notes are on the crystal's structure and ground state.", "Without a U, the gap in r²SCAN+rVV10 of a compound with moments on an open d shell can be several times too narrow.", "r²SCAN+rVV10 can choose the wrong magnetic order, or give one to a crystal that really has none."], "caution": "Some of these results are doubtful; see the notes after them.", "values": {"surface_energy_J_per_m2": 0.36, "ionisation_energy_eV": 2.16, "electron_affinity_eV": 0.61, "ionisation_energy_hse06_eV": 3.13, "electron_affinity_hse06_eV": 0.23, "gap_at_face_eV": 1.33, "empty_surface_states_below_conduction_bottom_eV": 0.23, "tensile_surface_stress_averaged_over_directions_N_per_m": 0.0, "outer_atoms_move_out_from_slab_middle_A": {"K": -0.18}, "moment_within_spheres_of_topmost_atoms_μB": {"Co": 2.41}, "their_moment_within_spheres_in_the_crystal_μB": {"Co": 2.4}}, "structure": {"cell": {"a": 9.71, "c": 7.552}, "sites": [["K", "6c", 0.1467, 0.8533, 0], ["K", "6c", 0.472, 0.528, 0.3195], ["Co", "2b", "1/3", "2/3", 0.7046], ["S", "2b", "1/3", "2/3", 0.0177], ["S", "6c", 0.1992, 0.8008, 0.6071]], "relaxed_in": "r²SCAN+rVV10", "starting_structure": "a calculated one from the Materials Project", "slab": {"atoms": 66, "thickness_A": 25.2, "surface_cell": {"a": 7.55, "b": 9.71, "gamma": 90.0}}}, "ground_state": {"method": "r²SCAN+rVV10", "program": "dft", "energy_above_hull_meV_per_atom": 0, "magnetic_order": "antiferromagnetic"}, "notes_on_the_results": {"notes": ["Those differ slightly, which adds to the error of any difference between the runs, and can by itself fail a check.", "The lowest of the face's empty states lies only 0.84 eV under the vacuum level, and so may reach well outside the face."]}, "run_times": {"this_property": ["The learned potential PET-OMat, first guess at the structure, which DFT may not use (22 atoms): 7 s on 4 vCPUs (Intel Xeon).", "The learned potential PET-OMat, screening and relaxations of candidate slabs, 4 runs: from 96 s (at most 96 atoms, 1 face) to 6.0 min (at most 96 atoms, 11 faces) on 16 vCPUs, summing to 12 min.", "r²SCAN+rVV10 relaxation in a fixed cell, 5 runs (spin-polarised, cell with vacuum): from 64 s (44 atoms, 6 k-points, 5 steps) to 5.2 min (88 atoms, 2 k-points, 7 steps) on 16 vCPUs (AMD EPYC), summing to 12 min.", "r²SCAN+rVV10 relaxation in a fixed cell, 2 runs (132 atoms, spin-polarised, cell with vacuum): 11 min (6 k-points, 5 steps) and 25 min (12 k-points, 6 steps) on 32 vCPUs (AMD EPYC).", "r²SCAN+rVV10 single point, 16 runs (spin-polarised): from 14 s (22 atoms, 3×3×3 k-mesh) to 11 min (132 atoms, 6 k-points, cell with vacuum) on 16 vCPUs (AMD EPYC), summing to 40 min.", "r²SCAN+rVV10 single point, 2 runs (132 atoms, 24 k-points, spin-polarised, cell with vacuum): 30 to 31 min each on 32 vCPUs (Intel Xeon).", "r²SCAN+rVV10 single point with band energies, 3 runs (spin-polarised): from 13 s (22 atoms, 3×3×3 k-mesh, bands at 1 k-point) to 9.4 min (110 atoms, 6 k-points, bands at 17 k-points, cell with vacuum) on 16 vCPUs (AMD EPYC), summing to 13 min.", "r²SCAN+rVV10 single point with band energies (132 atoms, 24 k-points, bands at 14 k-points, spin-polarised, cell with vacuum): 33 min on 32 vCPUs (Intel Xeon).", "HSE06 single point with band energies (22 atoms, 3×3×3 k-mesh, bands at 1 k-point, spin-polarised): 98 s on 16 vCPUs (AMD EPYC).", "HSE06 single point, 2 runs (spin-polarised, cell with vacuum): 4.7 min (66 atoms, 2 k-points) and 5.2 min (44 atoms, 4 k-points) on 16 vCPUs (AMD EPYC).", "HSE06 single point (88 atoms, 6 k-points, spin-polarised, cell with vacuum): 17 min on 32 vCPUs (AMD EPYC).", "r²SCAN+rVV10 single point, with its SCF unconverged (66 atoms, 9 k-points, spin-polarised, cell with vacuum): 20 min on 16 vCPUs (AMD EPYC).", "r²SCAN+rVV10 single point (66 atoms, 9 k-points, spin-polarised, cell with vacuum): 31 min on 32 vCPUs (Intel Xeon).", "r²SCAN+rVV10 single point (66 atoms, 36 k-points, spin-polarised, cell with vacuum): 35 min on 16 vCPUs (AMD EPYC).", "Together these used 133 vCPU-hours.", "These runs were for 4 cuts of its faces together."]}}